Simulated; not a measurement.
{"formula": "Sc2PdIn8", "space_group": "P4/mmm", "property": "relaxed structure and formation energy", "method": {"name": "r²SCAN", "program": "dft", "known_error": "On alloys and other crystals with few anions or none in our tests, it missed measured formation enthalpies by 0.05 eV per atom and volumes by 1.5% on average. Its competing phases and elements may have used any of our builds. Put on one zero, their energies agreed within 0.13 meV per atom in nine of ten, but about one magnetic run in fifty ended in another state."}, "notes": ["A learned potential took the relaxation's first steps, and DFT finished it. No distortion of lower symmetry was looked for, except any that an order of spins or orbitals brings, so the crystal may be unstable against one.", "The hull is built from a list of measured and predicted phases of these elements, in the same method. Most of those were relaxed by a learned potential and then loosely by DFT, which in a few left the potential's cell as it was.", "In our tests the cohesive energies of 22 transition metals missed by 0.4 eV per atom on average, and a compound carries its elements' errors in proportion.", "The states at the Fermi level are averaged over about 0.1 eV.", "A label such as In1 counts that element's sites, in the structure's order.", "The formation energy is relative to hcp Sc (ferromagnetic in r²SCAN, unlike the real metal; the moments lower that metal by about 40 meV per Sc atom), fcc Pd (ferromagnetic in r²SCAN, unlike the real metal; the moments lower that metal by about 10 meV per Pd atom) and tetragonal In.", "Our list of phases has no other structure of this formula, so none was compared."], "values": {"formation_energy_eV_per_atom": -0.418, "energy_above_hull_meV_per_atom": 8, "cohesive_energy_eV_per_atom": 3.27, "band_gap_eV": 0.0, "states_at_fermi_level_per_eV_per_atom": 0.38, "unenhanced_sommerfeld_coefficient_mJ_per_K2_per_mol_of_atoms": 0.9, "density_g_per_cm3": 7.52, "volume_Å3_per_atom": 22.38, "magnetic_order": "none", "dimensions_of_bonding": 3, "is_polar": false, "nearest_neighbours_Å": {"Pd–In": 2.76, "In–In": 3.09, "Sc–In": 3.15}, "neighbours": {"Sc": "12 In (4 at 3.15, 4 at 3.17 and 4 at 3.23 Å)", "Pd": "8 In at 2.76 Å [cube]", "In1": "4 Sc at 3.17 Å and 8 In (4 at 3.20 and 4 at 3.23 Å) [cuboctahedron]", "In2": "8 In (4 at 3.12 and 4 at 3.20 Å) and 4 Sc at 3.23 Å [cuboctahedron]", "In3": "2 Pd at 2.76 Å (112° apart), 7 In (1 at 3.09, 2 at 3.12 and 4 at 3.23 Å) and 2 Sc at 3.15 Å"}, "shortest_distances_of_other_pairs_Å": {"Sc–Pd": 3.71}, "lowest_mixture_of_other_formulas": [{"formula": "ScIn3", "space_group": "Pm-3m", "share_of_atoms": 0.545, "formation_energy_eV_per_atom": -0.396, "structure_is_from": "the Materials Project"}, {"formula": "ScPd2In7", "space_group": "I4/mmm", "share_of_atoms": 0.455, "formation_energy_eV_per_atom": -0.462, "structure_is_by_analogy": true}], "energy_above_that_mixture_meV_per_atom": 8}, "structure": {"cell": {"a": 4.566, "c": 11.81}, "sites": [["Sc", "2g", 0, 0, 0.314], ["Pd", "1a", 0, 0, 0], ["In", "2e", 0, 0.5, 0.5], ["In", "2h", 0.5, 0.5, 0.3105], ["In", "4i", 0, 0.5, 0.1307]], "relaxed_in": "r²SCAN", "before_relaxation": {"source": "a calculated one from the Alexandria database", "space_group": "P4/mmm", "cell": {"a": 4.604, "c": 11.884}, "sites": [["Sc", "2g", 0, 0, 0.3141], ["Pd", "1a", 0, 0, 0], ["In", "2e", 0, 0.5, 0.5], ["In", "2h", 0.5, 0.5, 0.3114], ["In", "4i", 0, 0.5, 0.1316]]}}, "notes_on_the_results": {"notes": ["The relaxed crystal is itself among the listed phases, one from Alexandria.", "No lower state came from starting with parallel or opposed spins."]}, "run_times": {"relaxation_and_ground_state": ["The learned potential PET-MAD, first guess at the structure, which DFT may not use (11 atoms): 11 s on 4 vCPUs (AMD EPYC).", "r²SCAN single point, 6 runs (11 atoms): from 9 s (128 k-points, light settings) to 22 s (384 k-points) on 4 vCPUs (AMD EPYC), summing to 92 s.", "r²SCAN single point, 4 runs (22 atoms, 64 k-points, spin-polarised, light settings): 12 to 15 s each on 16 vCPUs (AMD EPYC), summing to 55 s.", "r²SCAN relaxation (11 atoms, 144 k-points, 4 steps): 8 s on 16 vCPUs (AMD EPYC).", "r²SCAN single point with band energies (11 atoms, 196 k-points, bands at 93 k-points): 9 s on 16 vCPUs (AMD EPYC).", "Together these used 26 vCPU-minutes."]}}